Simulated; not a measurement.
{"formula": "Cu12Sb4S13", "space_group": "I-43m", "property": "the elastic constants, and the bulk, shear and Young's moduli", "method": {"name": "small strains, starting from the crystal as relaxed in LDA", "program": "our DFT code", "run_in": "LDA", "as_run": ["Our DFT code strained the relaxed crystal, in LDA."], "in_general": "The cell is strained slightly along each independent direction, its atoms are relaxed, and the elastic constants are read from the stresses, in the ground state's own method and magnetic order. The moduli are Hill's means for a dense polycrystal at 0 K. They say how a perfect crystal gives at first, and nothing of when it yields or breaks. Our DFT code, VASP or ABINIT gives the forces and stresses, and our own scripts fit the constants to them. Outside our DFT code they also relax the atoms, and they correct VASP's stress for its cutoff."}, "notes": ["Our DFT code strained the relaxed crystal, in LDA."], "caution": "Some of these results are doubtful; see the notes after them.", "values": {"bulk_modulus_in_GPa": null, "shear_modulus_in_GPa": null, "Young's_modulus_in_GPa": null}, "structure": {"cell": {"a": 10.065}, "sites": [["Cu", "12d", 0.25, 0.5, 0], ["Cu", "12e", 0.2226, 0, 0], ["Sb", "8c", 0.2229, 0.2229, 0.2229], ["S", "2a", 0, 0, 0], ["S", "24g", 0.1164, 0.1164, 0.6339]], "relaxed_in": "LDA", "starting_structure": "a measured one from the Crystallography Open Database"}, "notes_on_the_results": {"notes": ["Stiffness: a strain of about 2% moves atoms by up to 0.48 Å, too far for the stresses to be taken as linear in it, so there are no reliable elastic constants. The crystal is very soft along that motion, or unstable. Atoms of the site Cu2 move furthest, one of them roughly along [10−1], under the strain ε₃ = −2%, ε₆ = +3%.", "A linear fit to the stresses all the same gives, in GPa, C₁₁ = 99.1, C₁₂ = 68.1, C₄₄ = 11.6 (atoms relaxed under strains of about 2%). Hill's mean of those gives a bulk modulus of 78.4 GPa and a shear modulus of 13.0 GPa. These numbers may be far off, and don't count as results."]}, "run_times": {"this_calculation": ["Our DFT code, LDA relaxation in a fixed cell for the elastic constants, 2 runs (29 atoms, 8×8×8 k-mesh, 10 steps): 17 to 26 min each on 16 vCPUs."]}}